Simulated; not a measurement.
{"formula": "CoRh5Al6", "space_group": "Immm", "property": "electric field gradients and quadrupole couplings", "method": {"name": "r²SCAN", "program": "dft", "known_error": "In our tests on 74 crystals, none a known magnet or with a U, 83 quadrupole couplings lay typically 10% from the measured ones, but small ones can be far off, and in four salts with nearly degenerate d orbitals Fe's Mössbauer splittings were mostly 1.6 to 3 times too large."}, "notes": ["The gradients are for atoms at rest. Vzz is the tensor's principal value of largest size. A coupling is the size of eQVzz/h, for the isotope's tabulated quadrupole moment Q (Stone, IAEA, INDC(NDS)-0833, 2021). A site's number counts its element's sites in the structure's order.", "The gradients are those of the magnetic state, whose order, uneven filling of the orbitals or slight distortion can give a site a gradient or an asymmetry that the structure's symmetry forbids. Where it makes a site's atoms differ, the largest is given. An NQR line leaves out the hyperfine field of that order, which would split it.", "The remaining notes are on the crystal's structure and ground state.", "r²SCAN puts the magnetic metals Cr, Fe and Co too low in energy beside many of their compounds, so one that has been made can seem unstable, most of all where that element is among its competing phases.", "r²SCAN can give a metal moments that are too large, or that the real one lacks, and can choose the wrong order."], "caution": "Some of these results are doubtful; see the notes after them.", "values": {"sites": {"Co": {"Vzz_1e21_V_per_m2": -0.79, "asymmetry": 0.61, "isotope": "59Co", "quadrupole_coupling_size_MHz": 8.06, "highest_NQR_line_MHz": 1.66}, "Rh1": {"Vzz_1e21_V_per_m2": -0.75, "asymmetry": 0.73}, "Rh2": {"Vzz_1e21_V_per_m2": 0.74, "asymmetry": 0.36}, "Rh3": {"Vzz_1e21_V_per_m2": 0.72, "asymmetry": 0.52}, "Al1": {"Vzz_1e21_V_per_m2": 0.38, "asymmetry": 0.83, "Vzz_axis": "along a", "isotope": "27Al", "quadrupole_coupling_size_MHz": 1.33, "highest_NQR_line_MHz": 0.363}, "Al2": {"Vzz_1e21_V_per_m2": 0.35, "asymmetry": 0.13, "Vzz_axis": "along its bonds to Co and Rh", "isotope": "27Al", "quadrupole_coupling_size_MHz": 1.25, "highest_NQR_line_MHz": 0.373}}}, "structure": {"cell": {"a": 4.185, "b": 5.922, "c": 12.565}, "sites": [["Co", "2a", 0, 0, 0], ["Rh", "2d", 0.5, 0, 0.5], ["Rh", "4i", 0, 0, 0.334], ["Rh", "4j", 0.5, 0, 0.1674], ["Al", "4h", 0, 0.257, 0.5], ["Al", "8l", 0, 0.2465, 0.1641]], "relaxed_in": "r²SCAN", "starting_structure": "a calculated one from the Alexandria database"}, "ground_state": {"method": "r²SCAN", "program": "dft", "energy_above_hull_meV_per_atom": 8, "magnetic_order": "antiferromagnetic"}, "notes_on_the_results": {"notes": ["By Löwdin's projections, Al1's p orbital along the axis of Vzz holds 0.75 electrons, and the two across it 0.75 each on average; Al2's p orbital along the axis of Vzz holds 0.74 electrons, and the two across it 0.74 each on average. These counts move charge from anions to cations, so they compare only between sites with like neighbours, and to about 0.03 electron. In our tests an imbalance of under 0.2 electron followed the gradient poorly.", "At Co, Rh1, Rh2 and Rh3, a coarser mesh of k-points may change the gradient by up to a quarter, or by 0.04 × 10²¹ V/m² where it is small.", "Where the asymmetry is near 1, Vzz's sign and axis say little."]}, "run_times": {"this_property": ["r²SCAN single point with electric field gradients, 2 runs (24 atoms, spin-polarised): 73 s (288 k-points) and 2.1 min (648 k-points) on 16 vCPUs (AMD EPYC).", "r²SCAN single point (24 atoms, 288 k-points, spin-polarised): 87 s on 16 vCPUs (AMD EPYC).", "Together these used 77 vCPU-minutes."]}}